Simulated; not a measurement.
{"formula": "AlW2MoO8", "space_group": "P2/c", "property": "electronic permittivity and Born charges", "method": {"name": "HSE06 perturbation theory, with the ions held, on the structure from r²SCAN+U (U = 3 eV on W and 2.7 eV on Mo), in its magnetic order", "program": "dft", "known_error": "In our tests of HSE06 on 15 magnetic insulators, beside four in which it gave no value or didn't finish, the electronic permittivity was typically 6% from the measured one, and no crystal's mean error was much over 10%, except in two compounds of Eu, whose values were 20 and 51% too high, but no tested crystal had a moment on a 4d or 5d metal."}, "notes": ["The indices and the reflectance, at normal incidence, hold well below the gap and above the vibrations, and the polarisability is by Clausius and Mossotti's relation. A single permittivity is a mean over directions, and the single index and the reflectance follow from the mean electronic permittivity. The principal indices are listed lowest first, and the birefringence is their spread.", "Tensors have x along a and y in the plane of a and b, and a Born tensor is that of the atom at its site's listed position, with a row for each direction of the field. An element's sites are numbered in the structure's order.", "The structure's stability wasn't tested in HSE06.", "The values leave out spin–orbit coupling.", "The remaining notes are on the crystal's structure and ground state.", "The gap in r²SCAN+U may be too narrow, but a U on Mo or W can also open a gap in a crystal that is really a metal.", "The magnetic orders were compared without spin–orbit coupling, which is strong on W, and can change which is lowest.", "r²SCAN+U can choose the wrong magnetic order, or give one to a crystal that really has none."], "caution": "The crystal's structure or ground state is in some doubt; see the notes after the results.", "structure": {"cell": {"a": 5.115, "b": 5.579, "c": 10.339, "beta": 118.26}, "sites": [["Al", "2e", 0, 0.166, 0.25], ["W", "4g", 0.2576, 0.3404, 0.0026], ["Mo", "2f", 0.5, 0.8625, 0.25], ["O", "4g", 0.1916, 0.3867, 0.6066], ["O", "4g", 0.1984, 0.1351, 0.1392], ["O", "4g", 0.2546, 0.1167, 0.8688], ["O", "4g", 0.3023, 0.3773, 0.3807]], "relaxed_in": "r²SCAN+U (U = 3 eV on W and 2.7 eV on Mo)", "starting_structure": "a calculated one from the Alexandria database"}, "values": {"electronic_permittivity": 6.11, "refractive_index": 2.47, "principal_refractive_indices": [2.368, 2.519, 2.524], "birefringence": 0.156, "reflectance_below_the_gap": 0.18, "electronic_polarisability_Å3_per_formula_unit": 19.5, "electronic_permittivity_tensor": [[6.12, 0, -0.34], [0, 6.37, 0], [-0.34, 0, 5.83]], "born_charges_e": [{"site": "Al", "mean": 3.91, "tensor": [[3.83, 0, -0.07], [0, 3.81, 0], [0.28, 0, 4.07]]}, {"site": "W", "mean": 6.2, "tensor": [[6.74, -1.02, -0.95], [-0.1, 6.29, 0.51], [-1.08, 0.93, 5.59]]}, {"site": "Mo", "mean": 3.6, "tensor": [[3.14, 0, 0.03], [0, 3.92, 0], [0.27, 0, 3.74]]}, {"site": "O1", "mean": -2.77, "tensor": [[-3.25, -1.08, -0.4], [-0.53, -2.85, 1.19], [-0.56, 1.24, -2.21]]}, {"site": "O2", "mean": -2.43, "tensor": [[-2.03, -0.07, 0.65], [-0.54, -2.86, 1.57], [0.56, 1.24, -2.39]]}, {"site": "O3", "mean": -2.51, "tensor": [[-2.18, 0.57, 1.12], [0.48, -2.49, -1.38], [1.22, -1.59, -2.85]]}, {"site": "O4", "mean": -2.25, "tensor": [[-2.77, 0.36, -0.41], [0.3, -1.96, -0.41], [-0.42, -0.46, -2.03]]}]}, "ground_state": {"method": "r²SCAN+U", "program": "dft", "energy_above_hull_meV_per_atom": 66, "magnetic_order": "antiferromagnetic"}, "notes_on_the_results": {"notes": ["The remaining notes are on the crystal's structure and ground state.", "A U works against bonds between atoms of Mo or W, and favours moments in their place. In this crystal, atoms of Mo or W have moments, and their polyhedra share edges or faces. Not all such neighbours really bond. But if these do, their moments, their couplings and the gap may be false, and a form with shorter bonds may be more stable. An oxide may also seem much more stable than it is: of 36 with such moments, the U lowered the energy above the hull in 28, and by over 100 meV per atom in 11."]}, "run_times": {"this_property": ["HSE06 single point (48 atoms, 8 k-points, spin-polarised): 9.8 min on 16 vCPUs (Intel Xeon).", "HSE06 DFPT permittivity and Born charges with their ground state (48 atoms, 8 k-points, spin-polarised): 87 min on 32 vCPUs (Intel Xeon).", "Together these used 49 vCPU-hours."]}}